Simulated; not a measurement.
{"formula": "LaZn4Ga3", "space_group": "P4/mmm", "property": "orbital make-up of the electronic states", "method": {"name": "r²SCAN, with Löwdin's projections of the states", "program": "our DFT code", "known_error": "In our tests on 61 crystals, our DFT code and VASP agreed within 0.05 eV on a centre and 1 point on a share nine times in ten, but another choice of orbitals often changes a share by 10 to 60% of itself, and typically moves a centre by 0.1 eV, or by 0.3 for an early metal's d and 0.7 for a metal's p."}, "notes": ["Our DFT code projects the states on free atoms' orbitals, made orthogonal by Löwdin's method, and our own script averages over energy, so counts and shares are approximate.", "A shell's centre is the mean energy of the middle 80% of its filled states, over all its element's atoms, and its marks are the means around their 10% and 90% points. Its count includes its share of the bonds, so a formally empty shell has one too.", "In our tests against measurement (in arXiv:1505.05245 and arXiv:2007.11150), r²SCAN put the d states of Zn and Cd 1.6 to 3.2 eV too high.", "Energies are from the Fermi level, and states are counted down to −12 eV, or −17 for La 5d, Zn 3d, Ga 4s and Ga 4p. A shell may have gaps between its marks, so its centre is a mean and needn't be a level. Weight in a distant band can pull a mark far out, and the centre too.", "Densities of states are of both spins, and are converged to about 5%, except beside narrow peaks and in dips. Those at the Fermi level are averaged over about 0.1 eV, so beside a steep edge they take in its tail.", "The rest of the states lies in shells that aren't named, such as most elements' outer s, or in no orbital, as between the atoms. Most metals' empty p shells aren't projected on, so their neighbours' counts and shares take in part of that weight.", "The d shell of La is wide enough to take in part of the neighbours' states, so its weight in the filled states and at the Fermi level can be too high.", "The f shell of La is empty in the free atom, so its count is mixed in from other states, and its weight in the filled states and at the Fermi level depends much on the projection."], "values": {"filled_shells": {"La 5d": {"electrons_per_atom": 2.4, "centre_eV": -2.37, "lower_mark_eV": -7.1, "upper_mark_eV": -0.4}, "La 4f": {"electrons_per_atom": 0.2, "centre_eV": -1.49, "lower_mark_eV": -4.9, "upper_mark_eV": -0.2}, "Zn 3d": {"electrons_per_atom": 9.9, "centre_eV": -7.51, "lower_mark_eV": -7.9, "upper_mark_eV": -7.1}, "Ga 4s": {"electrons_per_atom": 1.4, "centre_eV": -6.73, "lower_mark_eV": -9.3, "upper_mark_eV": -2.3}, "Ga 4p": {"electrons_per_atom": 3.0, "centre_eV": -2.78, "lower_mark_eV": -7.0, "upper_mark_eV": -0.6}}, "states_at_the_fermi_level_per_eV_per_atom": 0.24, "mean_states_per_eV_per_atom_in_ranges_from_the_fermi_level": {"−1.5 to 0 eV": 0.42, "−0.3 to 0 eV": 0.29, "0 to 0.3 eV": 0.23, "0 to 1.5 eV": 0.22}, "shares_at_the_fermi_level_percent": {"Ga 4p": 48, "La 5d": 24, "La 4f": 5, "Ga 4s": 5, "Zn 3d": 2, "the rest": 16}, "states_at_the_fermi_level_per_eV_per_atom_of_its_element": {"La 5d": 0.46, "La 4f": 0.089, "Zn 3d": 0.01, "Ga 4s": 0.03, "Ga 4p": 0.31}}, "structure": {"cell": {"a": 4.31, "c": 7.975}, "sites": [["La", "1a", 0, 0, 0], ["Zn", "4i", 0, 0.5, 0.3257], ["Ga", "1b", 0, 0, 0.5], ["Ga", "2h", 0.5, 0.5, 0.1538]], "relaxed_in": "r²SCAN", "starting_structure": "a calculated one from the Alexandria database"}, "ground_state": {"method": "r²SCAN", "program": "our DFT code", "energy_above_hull_meV_per_atom": 14, "magnetic_order": "none"}, "notes_on_the_results": {"notes": ["Within 1.5 eV of the Fermi level the density of states, per eV and atom and averaged over about 0.1 eV, is highest (0.53) at the lower end of that range. Within 1.5 eV of the Fermi level it is lowest (0.16) at +0.75 eV."]}, "run_times": {"this_property": ["Our DFT code, r²SCAN single point with density of states (8 atoms, 320 k-points, 2,025-point k-mesh for the density of states): 12 s on 16 vCPUs (AMD EPYC)."]}}